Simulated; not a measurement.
{"formula": "MnV(PO4)2(OH)2", "space_group": "P-1", "property": "relaxed structure and formation energy", "method": {"name": "r²SCAN+U (U = 1.7 eV on Mn and 1 eV on V)", "program": "dft", "known_error": "On oxides and halides with a U in our tests, it missed measured formation enthalpies by 0.03 eV per atom and volumes by 1% on average. Its competing phases and elements may have used any of our builds. Put on one zero, their energies agreed within 0.13 meV per atom in nine of ten, but about one magnetic run in fifty ended in another state."}, "notes": ["The hull is built from a list of measured and predicted phases of these elements, in the same method. Most of those were relaxed by a learned potential and then loosely by DFT, which in a few left the potential's cell as it was.", "The energies of the metals with a U, and of O₂, F₂ and Cl₂, each have a shift that is fitted to measured formation enthalpies.", "A label such as O1 counts that element's sites, in the structure's order.", "Our list of phases has no other structure of this formula, so none was compared.", "The relaxed crystal is itself among the listed phases, one from the Materials Project.", "In our tests on oxides, the gap in r²SCAN with a U missed measured ones by 0.5 eV on average, and was about as often too wide as too narrow.", "r²SCAN+U can choose the wrong magnetic order, or give one to a crystal that really has none."], "caution": "Some of these results are doubtful; see the notes after them.", "values": {"formation_energy_eV_per_atom": -2.105, "energy_above_hull_meV_per_atom": 46, "band_gap_eV": 1.24, "gap_is_direct": false, "least_direct_gap_eV": 1.34, "density_g_per_cm3": 3.33, "volume_Å3_per_atom": 10.27, "magnetic_order": "ferromagnetic", "kind_of_order_is_decided_in_this_method": true, "net_moment_μB_per_formula_unit": 4.0, "dimensions_of_bonding": 3, "is_polar": false, "nearest_neighbours_Å": {"H–O": 0.98, "P–O": 1.53, "V–O": 1.87, "Mn–O": 1.88}, "neighbours": {"Mn": "6 O (4 at 1.88 and 2 at 1.91 Å) [MnO₆ octahedron]", "V": "6 O (2 at 1.87, 2 at 1.94 and 2 at 1.95 Å) [VO₆ octahedron]", "H": "1 O at 0.98 Å, facing 1 O at 1.77 Å (O–H···O 153°)", "P": "4 O (2 at 1.53, 1 at 1.54 and 1 at 1.55 Å)", "O1 and O5": "1 P at 1.53 Å and 1 Mn at 1.88 Å (P–O–Mn 129 to 140°)", "O2": "1 H at 0.98 Å, 1 Mn at 1.91 Å and 1 V at 1.94 Å (Mn–O–V 135°)", "O3 and O4": "1 P at 1.54 to 1.55 Å and 1 V at 1.87 to 1.95 Å (P–O–V 132 to 148°)"}, "shortest_distances_of_other_pairs_Å": {"Mn–V": 3.56}, "lowest_mixture_of_other_formulas": [{"formula": "MnPO4·H2O", "space_group": "C2/c", "share_of_atoms": 0.562, "formation_energy_eV_per_atom": -1.959}, {"formula": "VO(PO4)", "space_group": "P4/n", "share_of_atoms": 0.438, "formation_energy_eV_per_atom": -2.397, "structure_is_from": "the Materials Project"}], "energy_above_that_mixture_meV_per_atom": 46}, "structure": {"cell": {"a": 5.112, "b": 5.168, "c": 7.116, "alpha": 106.02, "beta": 107.83, "gamma": 100.69}, "sites": [["Mn", "1a", 0, 0, 0], ["V", "1b", 0, 0, 0.5], ["H", "2i", 0.3291, 0.9599, 0.3066], ["P", "2i", 0.3259, 0.6724, 0.7696], ["O", "2i", 0.1082, 0.6863, 0.8766], ["O", "2i", 0.1231, 0.9435, 0.2635], ["O", "2i", 0.2538, 0.3642, 0.6259], ["O", "2i", 0.3093, 0.8602, 0.6334], ["O", "2i", 0.3671, 0.2386, 0.0673]], "relaxed_in": "r²SCAN+U (U = 1.7 eV on Mn and 1 eV on V)", "before_relaxation": {"source": "a calculated one from the Materials Project", "space_group": "P-1", "cell": {"a": 5.179, "b": 5.256, "c": 7.245, "alpha": 105.78, "beta": 108.46, "gamma": 100.55}, "sites": [["Mn", "1a", 0, 0, 0], ["V", "1b", 0, 0, 0.5], ["H", "2i", 0.3449, 0.9947, 0.3168], ["P", "2i", 0.3244, 0.6708, 0.7743], ["O", "2i", 0.1083, 0.685, 0.8796], ["O", "2i", 0.1339, 0.9572, 0.2697], ["O", "2i", 0.2548, 0.3648, 0.6362], ["O", "2i", 0.3063, 0.854, 0.6358], ["O", "2i", 0.3677, 0.2376, 0.063]]}}, "notes_on_the_results": {"notes": ["DFT reaches this structure both by itself and after a learned potential has taken the relaxation's first steps. No distortion of lower symmetry was looked for, except any that an order of spins or orbitals brings, so the crystal may be unstable against one.", "Through its 6 O, Mn shares corners with 2 V and 4 P. Through its 6 O, V shares corners with 2 Mn and 4 P. Through its 4 O, P shares corners with 2 Mn and 2 V.", "The formation energy is relative to Mn's fitted energy, V's fitted energy, H₂ molecules, black P (measured enthalpies usually start from red P or else from white P, which lies higher) and O₂'s fitted energy.", "Occupations of the d shells' natural orbitals, out of 1 for each spin, with U = 1.7 eV on Mn and 1 eV on V: Mn, majority 0.99 × 3, 0.48, 0.46 and minority 0.31, 0.30, 0.14, 0.12, 0.09; V, majority 0.97, 0.34, 0.29, 0.23, 0.22 and minority 0.29, 0.28, 0.18, 0.17, 0.08.", "The electrons with a U may settle in several states, and this is the lowest that a search found in this cell.", "The band gap is indirect, from the zone-boundary point k = (−0.5, 0.5, 0.5) to the zone-boundary point k = (0.5, −0.5, 0). Both edges of the gap belong to the majority spin. The least direct gap within one spin lies at a point near k = (−0.53, 0.31, 0.46). Here k is in the reciprocal axes of the conventional cell."]}, "run_times": {"relaxation_and_ground_state": ["The learned potential PET-OMat, first guess at the structure, which DFT may not use (16 atoms): 12 s on 4 vCPUs (AMD EPYC).", "r²SCAN+U single point, 29 runs (spin-polarised): from 7 s (16 atoms, 80 k-points, light settings) to 3.3 min (64 atoms, 72 k-points) on 16 vCPUs, summing to 12 min.", "r²SCAN+U single point, 3 runs (16 atoms, light settings): from 17 s (72 k-points) to 27 s (45 k-points, spin-polarised) on 4 vCPUs (Intel Xeon), summing to 61 s.", "r²SCAN+U search for the lowest filling of the orbitals, 3 runs (16 atoms, 18 k-points, spin-polarised, light settings): 19 to 35 s each on 4 vCPUs (Intel Xeon), summing to 87 s.", "r²SCAN+U relaxation, 3 runs (spin-polarised): from 17 s (16 atoms, 45 k-points, 7 steps) to 84 s (64 atoms, 18 k-points, 6 steps) on 16 vCPUs (Intel Xeon), summing to 2.0 min.", "r²SCAN+U single point with band energies, 3 runs (16 atoms, 288 k-points, spin-polarised): from 21 s (bands at 15 k-points) to 28 s (bands at 37 k-points) on 16 vCPUs (Intel Xeon), summing to 77 s.", "Together these used 4.2 vCPU-hours."]}}